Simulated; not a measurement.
{"material": "monolayer PdSe₂ on Os(10-10)", "family": "contacts to monolayer semiconductors", "design": {"channel": "PdSe2", "contact": "Os", "face": "(10-10)"}, "system": "monolayer PdSe₂ on Os(10-10)", "channel": "PdSe₂", "contact": "Os", "contact_structure": "hcp", "contact_face": "(10-10)", "method": "One unstrained sheet on a slab of the contact, relaxed in r²SCAN+rVV10 by our DFT code, with 0.1 eV of Gaussian smearing, from a structure that the learned potential PET-MAD had chosen and relaxed. The free sheet's HSE06 band edges, with spin–orbit shifts from r²SCAN in VASP, are placed by the electrostatic potential at the sheet's innermost atoms. The values are the cells' weighted mean.", "check_against_measurements": {"summary": "Against published spectra of 18 monolayers on clean conductors (such as those of Bruix et al.), hole barriers were 0.20 eV off (root mean square, and 0.64 at worst), and the change from one channel to another 0.13 eV off, while three monolayer transistors' electron barriers (Xing et al. and Liu et al.) were 0.16 to 0.63 eV under the calculated ones. The change from one contact to another is much less sure: in those spectra it was 0.23 eV off, no better than predicting no change (0.20), and in devices, mostly of thicker flakes that were calculated as one sheet, it was 0.34 eV off against 0.42, a gain that rests on one laboratory's series, with only 5 of 14 large calculated changes measured at half their size or more. One more measured contact gave no result, as its relaxation didn't settle. A later comparison, with one spectrum each of MoSSe, WSSe, PtTe₂, phosphorene, arsenene and PbI₂ (such as that of Sakano et al.), was worse: their hole barriers were 0.38 eV off (0.73 for phosphorene), and a change of channel 0.41 eV, against 0.73 for predicting none. Beyond those, only the dichalcogenides of Mo and W, PtSe₂, InSe and GaSe were compared. The other properties, the metallic compounds and most of the other contacts weren't.", "properties": {"electron barrier": {"bar": "missed, with an error of 0.23 eV in a change of contact in spectra, against 0.20 for predicting no change, though it met the bar in devices and, over all the spectra, for a change of channel", "least_change_taken_as_resolved": "0.45 eV"}, "hole barrier": {"bar": "missed, with an error of 0.23 eV in a change of contact in spectra, against 0.20 for predicting no change, though it met the bar in devices and, over all the spectra, for a change of channel", "least_change_taken_as_resolved": "0.45 eV"}}, "failed": {"a barrier's change between two contacts, against spectra": "an error in a change of 0.23 eV, against a bar of 0.40 and 0.20 for predicting no change, though it beat that against devices"}}, "limits": "This is an ideal, clean and static contact to an undoped sheet, unlike a metal that is evaporated straight onto one. The free sheet's edges are moved rigidly, which leaves out the contact's screening of the gap and the mixing of their states. Barriers read from transistors can be far lower. Only pure Fe, Co and Ni have spin, and no charge density wave is looked for, though a contact's free top layer can relax into one. The sheet can shift one thin slab's work function by up to about 0.3 eV.", "caution": "Some of these results are doubtful; see the notes after them.", "definitions": "The electron barrier is the sheet's conduction edge less the Fermi level, and the hole barrier the Fermi level less its valence edge. The spacing is between the two facing planes of atoms. The work of separation parts the two without letting either relax.", "free_sheet": {"structure": "pentagonal", "lattice_A": [5.642, 5.847], "ionisation_energy_eV": 5.971, "electron_affinity_eV": 3.726}, "values": {"electron_barrier_eV": 1.073, "hole_barrier_eV": 1.172, "work_function_of_slab_underside_eV": 5.11, "vacuum_level_change_on_adding_sheet_eV": 0.181, "rigid_work_of_separation_J_per_m2": 5.17, "spacing_between_outer_planes_A": 1.706}, "cells": [{"contact_thickness": "8 planes", "contact_strains": [0.0328, 0.0178], "area_A2": 98.95, "weight": 0.5, "values": {"electron_barrier_eV": 1.073, "hole_barrier_eV": 1.172, "work_function_of_slab_underside_eV": 5.113, "vacuum_level_change_on_adding_sheet_eV": 0.188, "rigid_work_of_separation_J_per_m2": 5.172, "spacing_between_outer_planes_A": 1.706}, "largest_force_eV_per_A": 0.037, "structure_from_learned_potential": {"cell_A": [[5.642, 0.0, 0.0], [0.0, 17.54, 0.0], [0.0, 0.0, 25.902]], "symbols": ["Se", "Se", "Pd", "Pd", "Se", "Se", "Se", "Se", "Pd", "Pd", "Se", "Se", "Se", "Se", "Pd", "Pd", "Se", "Se", "Os", "Os", "Os", "Os", "Os", "Os", "Os", "Os", "Os", "Os", "Os", "Os", "Os", "Os", "Os", "Os", "Os", "Os", "Os", "Os", "Os", "Os", "Os", "Os", "Os", "Os", "Os", "Os", "Os", "Os", "Os", "Os", "Os", "Os", "Os", "Os", "Os", "Os", "Os", "Os", "Os", "Os", "Os", "Os", "Os", "Os", "Os", "Os", "Os", "Os", "Os", "Os", "Os", "Os", "Os", "Os", "Os", "Os", "Os", "Os", "Os", "Os", "Os", "Os"], "positions_A": [[3.228, 12.652, 18.103], [5.161, 15.674, 18.902], [5.413, 13.668, 17.281], [9.8, 16.096, 16.432], [7.012, 17.416, 16.62], [7.748, 14.242, 16.678], [4.257, 17.776, 18.251], [5.202, 21.432, 18.104], [5.482, 19.531, 16.436], [8.659, 22.454, 17.281], [6.324, 23.019, 16.68], [8.518, 20.137, 16.043], [3.286, 24.496, 18.881], [4.207, 26.592, 18.232], [4.312, 24.873, 16.436], [8.605, 28.294, 16.437], [5.581, 28.907, 16.041], [7.086, 26.186, 16.614], [2.769, 13.115, 14.604], [2.798, 8.735, 14.619], [2.835, 4.482, 14.53], [2.761, -0.048, 14.627], [-0.013, 13.253, 14.53], [0.056, 8.721, 14.622], [0.05, 4.341, 14.604], [0.022, -0.034, 14.621], [4.238, 10.947, 13.866], [4.264, 6.588, 13.85], [4.227, 2.174, 13.866], [4.199, 15.359, 13.849], [1.394, 10.96, 13.884], [1.398, 6.572, 13.819], [1.428, 2.19, 13.884], [1.422, 15.343, 13.818], [4.231, 13.155, 12.309], [4.231, 8.77, 12.309], [4.231, 4.385, 12.309], [4.231, 0.0, 12.309], [1.41, 13.155, 12.309], [1.41, 8.77, 12.309], [1.41, 4.385, 12.309], [1.41, 0.0, 12.309], [0.0, 10.962, 11.56], [0.0, 6.577, 11.56], [0.0, 2.192, 11.56], [0.0, 15.347, 11.56], [2.821, 10.962, 11.56], [2.821, 6.577, 11.56], [2.821, 2.192, 11.56], [2.821, 15.347, 11.56], [5.642, 13.155, 9.942], [5.642, 8.77, 9.942], [5.642, 4.385, 9.942], [5.642, 0.0, 9.942], [2.821, 13.155, 9.942], [2.821, 8.77, 9.942], [2.821, 4.385, 9.942], [2.821, 0.0, 9.942], [1.41, 10.962, 9.174], [1.41, 6.577, 9.174], [1.41, 2.192, 9.174], [1.41, 15.347, 9.174], [4.231, 10.962, 9.174], [4.231, 6.577, 9.174], [4.231, 2.192, 9.174], [4.231, 15.347, 9.174], [1.41, 13.155, 7.624], [1.41, 8.77, 7.624], [1.41, 4.385, 7.624], [1.41, 0.0, 7.624], [4.231, 13.155, 7.624], [4.231, 8.77, 7.624], [4.231, 4.385, 7.624], [4.231, 0.0, 7.624], [2.821, 10.962, 7.0], [2.821, 6.577, 7.0], [2.821, 2.192, 7.0], [2.821, 15.347, 7.0], [0.0, 10.962, 7.0], [0.0, 6.577, 7.0], [0.0, 2.192, 7.0], [0.0, 15.347, 7.0]]}, "structure_after_dft": {"cell_A": [[5.642, 0.0, 0.0], [0.0, 17.54, 0.0], [0.0, 0.0, 25.902]], "symbols": ["Se", "Se", "Pd", "Pd", "Se", "Se", "Se", "Se", "Pd", "Pd", "Se", "Se", "Se", "Se", "Pd", "Pd", "Se", "Se", "Os", "Os", "Os", "Os", "Os", "Os", "Os", "Os", "Os", "Os", "Os", "Os", "Os", "Os", "Os", "Os", "Os", "Os", "Os", "Os", "Os", "Os", "Os", "Os", "Os", "Os", "Os", "Os", "Os", "Os", "Os", "Os", "Os", "Os", "Os", "Os", "Os", "Os", "Os", "Os", "Os", "Os", "Os", "Os", "Os", "Os", "Os", "Os", "Os", "Os", "Os", "Os", "Os", "Os", "Os", "Os", "Os", "Os", "Os", "Os", "Os", "Os", "Os", "Os"], "positions_A": [[2.735, 11.824, 18.518], [4.882, 14.843, 18.6], [3.826, 13.345, 17.056], [9.942, 16.112, 16.454], [6.735, 17.467, 16.71], [7.086, 14.414, 16.153], [3.483, 16.644, 18.758], [5.732, 20.601, 18.519], [5.766, 19.735, 16.266], [10.258, 22.101, 17.055], [7.017, 23.185, 16.152], [8.703, 19.851, 16.047], [3.571, 23.614, 18.598], [4.978, 25.408, 18.754], [4.164, 24.875, 16.451], [8.345, 28.506, 16.262], [5.409, 28.616, 16.041], [7.371, 26.238, 16.71], [2.822, 13.143, 14.564], [2.804, 8.749, 14.571], [2.803, 4.358, 14.591], [2.75, 0.018, 14.658], [0.017, 13.129, 14.59], [0.07, 8.786, 14.659], [-0.002, 4.374, 14.566], [0.018, -0.02, 14.57], [4.213, 10.955, 13.855], [4.238, 6.609, 13.84], [4.248, 2.185, 13.856], [4.224, 15.379, 13.841], [1.471, 10.966, 13.831], [1.403, 6.577, 13.85], [1.348, 2.196, 13.83], [1.418, 15.347, 13.85], [4.231, 13.155, 12.318], [4.231, 8.77, 12.318], [4.231, 4.385, 12.318], [4.231, 0.0, 12.318], [1.41, 13.155, 12.318], [1.41, 8.77, 12.318], [1.41, 4.385, 12.318], [1.41, 0.0, 12.318], [0.0, 10.962, 11.565], [0.0, 6.577, 11.565], [0.0, 2.192, 11.565], [0.0, 15.347, 11.565], [2.821, 10.962, 11.565], [2.821, 6.577, 11.565], [2.821, 2.192, 11.565], [2.821, 15.347, 11.565], [5.642, 13.155, 9.943], [5.642, 8.77, 9.943], [5.642, 4.385, 9.943], [5.642, 0.0, 9.943], [2.821, 13.155, 9.943], [2.821, 8.77, 9.943], [2.821, 4.385, 9.943], [2.821, 0.0, 9.943], [1.41, 10.962, 9.189], [1.41, 6.577, 9.189], [1.41, 2.192, 9.189], [1.41, 15.347, 9.189], [4.231, 10.962, 9.189], [4.231, 6.577, 9.189], [4.231, 2.192, 9.189], [4.231, 15.347, 9.189], [1.41, 13.155, 7.63], [1.41, 8.77, 7.63], [1.41, 4.385, 7.63], [1.41, 0.0, 7.63], [4.231, 13.155, 7.63], [4.231, 8.77, 7.63], [4.231, 4.385, 7.63], [4.231, 0.0, 7.63], [2.821, 10.962, 7.025], [2.821, 6.577, 7.025], [2.821, 2.192, 7.025], [2.821, 15.347, 7.025], [0.0, 10.962, 7.025], [0.0, 6.577, 7.025], [0.0, 2.192, 7.025], [0.0, 15.347, 7.025]]}}, {"contact_thickness": "10 planes", "contact_strains": [0.0328, 0.0178], "area_A2": 98.95, "weight": 0.5, "values": {"electron_barrier_eV": 1.074, "hole_barrier_eV": 1.171, "work_function_of_slab_underside_eV": 5.108, "vacuum_level_change_on_adding_sheet_eV": 0.174, "rigid_work_of_separation_J_per_m2": 5.167, "spacing_between_outer_planes_A": 1.706}, "largest_force_eV_per_A": 0.024, "structure_from_learned_potential": {"cell_A": [[5.642, 0.0, 0.0], [0.0, 17.54, 0.0], [0.0, 0.0, 28.234]], "symbols": ["Se", "Se", "Pd", "Pd", "Se", "Se", "Se", "Se", "Pd", "Pd", "Se", "Se", "Se", "Se", "Pd", "Pd", "Se", "Se", "Os", "Os", "Os", "Os", "Os", "Os", "Os", "Os", "Os", "Os", "Os", "Os", "Os", "Os", "Os", "Os", "Os", "Os", "Os", "Os", "Os", "Os", "Os", "Os", "Os", "Os", "Os", "Os", "Os", "Os", "Os", "Os", "Os", "Os", "Os", "Os", "Os", "Os", "Os", "Os", "Os", "Os", "Os", "Os", "Os", "Os", "Os", "Os", "Os", "Os", "Os", "Os", "Os", "Os", "Os", "Os", "Os", "Os", "Os", "Os", "Os", "Os", "Os", "Os", "Os", "Os", "Os", "Os", "Os", "Os", "Os", "Os", "Os", "Os", "Os", "Os", "Os", "Os", "Os", "Os"], "positions_A": [[3.227, 12.651, 20.439], [5.114, 15.676, 21.234], [5.411, 13.666, 19.618], [9.803, 16.098, 18.777], [7.01, 17.402, 18.959], [7.744, 14.244, 19.022], [4.257, 17.803, 20.576], [5.216, 21.43, 20.442], [5.503, 19.532, 18.775], [8.674, 22.446, 19.62], [6.342, 23.016, 19.021], [8.515, 20.13, 18.377], [3.386, 24.476, 21.224], [4.203, 26.62, 20.555], [4.313, 24.872, 18.785], [8.58, 28.296, 18.774], [5.585, 28.897, 18.374], [7.089, 26.165, 18.957], [2.768, 13.116, 16.946], [2.799, 8.735, 16.959], [2.836, 4.483, 16.872], [2.76, -0.049, 16.968], [-0.013, 13.252, 16.871], [0.056, 8.721, 16.966], [0.052, 4.342, 16.946], [0.022, -0.032, 16.959], [4.237, 10.946, 16.209], [4.266, 6.589, 16.192], [4.227, 2.174, 16.209], [4.199, 15.359, 16.191], [1.397, 10.959, 16.227], [1.399, 6.571, 16.16], [1.428, 2.19, 16.227], [1.421, 15.343, 16.159], [4.231, 13.155, 14.651], [4.231, 8.77, 14.651], [4.231, 4.385, 14.651], [4.231, 0.0, 14.651], [1.41, 13.155, 14.651], [1.41, 8.77, 14.651], [1.41, 4.385, 14.651], [1.41, 0.0, 14.651], [0.0, 10.962, 13.89], [0.0, 6.577, 13.89], [0.0, 2.192, 13.89], [0.0, 15.347, 13.89], [2.821, 10.962, 13.89], [2.821, 6.577, 13.89], [2.821, 2.192, 13.89], [2.821, 15.347, 13.89], [5.642, 13.155, 12.3], [5.642, 8.77, 12.3], [5.642, 4.385, 12.3], [5.642, 0.0, 12.3], [2.821, 13.155, 12.3], [2.821, 8.77, 12.3], [2.821, 4.385, 12.3], [2.821, 0.0, 12.3], [1.41, 10.962, 11.544], [1.41, 6.577, 11.544], [1.41, 2.192, 11.544], [1.41, 15.347, 11.544], [4.231, 10.962, 11.544], [4.231, 6.577, 11.544], [4.231, 2.192, 11.544], [4.231, 15.347, 11.544], [1.41, 13.155, 9.948], [1.41, 8.77, 9.948], [1.41, 4.385, 9.948], [1.41, 0.0, 9.948], [4.231, 13.155, 9.948], [4.231, 8.77, 9.948], [4.231, 4.385, 9.948], [4.231, 0.0, 9.948], [2.821, 10.962, 9.176], [2.821, 6.577, 9.176], [2.821, 2.192, 9.176], [2.821, 15.347, 9.176], [0.0, 10.962, 9.176], [0.0, 6.577, 9.176], [0.0, 2.192, 9.176], [0.0, 15.347, 9.176], [2.821, 13.155, 7.623], [2.821, 8.77, 7.623], [2.821, 4.385, 7.623], [2.821, 0.0, 7.623], [5.642, 13.155, 7.623], [5.642, 8.77, 7.623], [5.642, 4.385, 7.623], [5.642, 0.0, 7.623], [4.231, 10.962, 7.0], [4.231, 6.577, 7.0], [4.231, 2.192, 7.0], [4.231, 15.347, 7.0], [1.41, 10.962, 7.0], [1.41, 6.577, 7.0], [1.41, 2.192, 7.0], [1.41, 15.347, 7.0]]}, "structure_after_dft": {"cell_A": [[5.642, 0.0, 0.0], [0.0, 17.54, 0.0], [0.0, 0.0, 28.234]], "symbols": ["Se", "Se", "Pd", "Pd", "Se", "Se", "Se", "Se", "Pd", "Pd", "Se", "Se", "Se", "Se", "Pd", "Pd", "Se", "Se", "Os", "Os", "Os", "Os", "Os", "Os", "Os", "Os", "Os", "Os", "Os", "Os", "Os", "Os", "Os", "Os", "Os", "Os", "Os", "Os", "Os", "Os", "Os", "Os", "Os", "Os", "Os", "Os", "Os", "Os", "Os", "Os", "Os", "Os", "Os", "Os", "Os", "Os", "Os", "Os", "Os", "Os", "Os", "Os", "Os", "Os", "Os", "Os", "Os", "Os", "Os", "Os", "Os", "Os", "Os", "Os", "Os", "Os", "Os", "Os", "Os", "Os", "Os", "Os", "Os", "Os", "Os", "Os", "Os", "Os", "Os", "Os", "Os", "Os", "Os", "Os", "Os", "Os", "Os", "Os"], "positions_A": [[2.697, 11.821, 20.846], [4.876, 14.829, 20.923], [3.835, 13.313, 19.392], [9.974, 16.092, 18.79], [6.731, 17.464, 19.036], [7.095, 14.419, 18.478], [3.438, 16.597, 21.072], [5.772, 20.591, 20.844], [5.766, 19.728, 18.582], [10.269, 22.084, 19.392], [7.008, 23.189, 18.478], [8.71, 19.852, 18.389], [3.586, 23.6, 20.922], [5.027, 25.368, 21.073], [4.131, 24.862, 18.79], [8.335, 28.497, 18.585], [5.392, 28.62, 18.39], [7.371, 26.234, 19.036], [2.82, 13.138, 16.891], [2.814, 8.754, 16.903], [2.803, 4.357, 16.926], [2.761, 0.017, 16.993], [0.018, 13.126, 16.926], [0.059, 8.788, 16.992], [0.001, 4.368, 16.891], [0.007, -0.016, 16.902], [4.213, 10.95, 16.178], [4.24, 6.606, 16.164], [4.249, 2.18, 16.179], [4.222, 15.376, 16.165], [1.464, 10.967, 16.153], [1.404, 6.577, 16.177], [1.358, 2.197, 16.153], [1.416, 15.347, 16.177], [4.231, 13.155, 14.644], [4.231, 8.77, 14.644], [4.231, 4.385, 14.644], [4.231, 0.0, 14.644], [1.41, 13.155, 14.644], [1.41, 8.77, 14.644], [1.41, 4.385, 14.644], [1.41, 0.0, 14.644], [0.0, 10.962, 13.887], [0.0, 6.577, 13.887], [0.0, 2.192, 13.887], [0.0, 15.347, 13.887], [2.821, 10.962, 13.887], [2.821, 6.577, 13.887], [2.821, 2.192, 13.887], [2.821, 15.347, 13.887], [5.642, 13.155, 12.302], [5.642, 8.77, 12.302], [5.642, 4.385, 12.302], [5.642, 0.0, 12.302], [2.821, 13.155, 12.302], [2.821, 8.77, 12.302], [2.821, 4.385, 12.302], [2.821, 0.0, 12.302], [1.41, 10.962, 11.544], [1.41, 6.577, 11.544], [1.41, 2.192, 11.544], [1.41, 15.347, 11.544], [4.231, 10.962, 11.544], [4.231, 6.577, 11.544], [4.231, 2.192, 11.544], [4.231, 15.347, 11.544], [1.41, 13.155, 9.95], [1.41, 8.77, 9.95], [1.41, 4.385, 9.95], [1.41, 0.0, 9.95], [4.231, 13.155, 9.95], [4.231, 8.77, 9.95], [4.231, 4.385, 9.95], [4.231, 0.0, 9.95], [2.821, 10.962, 9.197], [2.821, 6.577, 9.197], [2.821, 2.192, 9.197], [2.821, 15.347, 9.197], [0.0, 10.962, 9.197], [0.0, 6.577, 9.197], [0.0, 2.192, 9.197], [0.0, 15.347, 9.197], [2.821, 13.155, 7.635], [2.821, 8.77, 7.635], [2.821, 4.385, 7.635], [2.821, 0.0, 7.635], [5.642, 13.155, 7.635], [5.642, 8.77, 7.635], [5.642, 4.385, 7.635], [5.642, 0.0, 7.635], [4.231, 10.962, 7.025], [4.231, 6.577, 7.025], [4.231, 2.192, 7.025], [4.231, 15.347, 7.025], [1.41, 10.962, 7.025], [1.41, 6.577, 7.025], [1.41, 2.192, 7.025], [1.41, 15.347, 7.025]]}}], "notes_on_the_results": {"notes": ["in the first cell, the atoms of the sheet's lowest plane lie from 1.45 to 2.11 Å over the contact's top plane, and the barriers are means over places that differ by up to 0.31 eV", "in the second cell, the atoms of the sheet's lowest plane lie from 1.46 to 2.11 Å over the contact's top plane, and the barriers are means over places that differ by up to 0.30 eV", "a bond in the sheet has changed by over 10%, so the barriers only say where the free sheet's edges would lie"]}, "run_times": ["starting structure from the learned potential PET-MAD, 2 runs (82 to 98 atoms): 153 to 158 s each on 16 vCPUs (AMD EPYC).", "r²SCAN+rVV10 relaxation in our DFT code, 3 runs (82 atoms): 2,209 to 4,238 s each on 16 vCPUs (AMD EPYC).", "r²SCAN+rVV10 single point in our DFT code, 2 runs (82 to 98 atoms): 158 to 297 s each on 60 vCPUs (AMD EPYC, Intel Xeon).", "r²SCAN+rVV10 single points on the whole and its two parts in our DFT code (82 atoms): 407 s on 16 vCPUs (AMD EPYC).", "r²SCAN+rVV10 relaxation in our DFT code, 2 runs (98 atoms): 1,159 to 5,056 s each on 60 vCPUs (AMD EPYC, Intel Xeon).", "r²SCAN+rVV10 single points on the whole and its two parts in our DFT code (98 atoms): 294 s on 60 vCPUs (AMD EPYC)."]}